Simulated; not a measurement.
{"formula": "MnGeTeO6", "space_group": "P312", "property": "magnetic ordering temperature, exchange couplings and magnons", "method": {"name": "r²SCAN+U (U = 1.7 eV on Mn) fit to collinear orders' energies, with a classical Monte Carlo", "program": "The DFT code and UppASD 6.0.2", "known_error": "On oxides and fluorides with a U it was mostly too low, and came within a quarter of the measured ordering temperature for 7 of 9 in our first test but only 1 of 11 in a second, where it gave 0.1 to 2 times the measured one, and it was far too high for a ferromagnetic iodide."}, "notes": ["These values belong to the calculated collinear order, which may well not be the real one, and another order would have others.", "The couplings are from the energies of collinear orders, with the relaxed crystal held. 18 runs were made, in cells of up to 36 atoms. The k-meshes have 24 to 48 points.", "The model leaves out anisotropy, which can hold a collinear order against a small gain.", "The Curie–Weiss temperature is much rougher than an ordering temperature, and can have the wrong sign where couplings compete.", "A coupling's neighbours are the number of such pairs that an atom of its first site has, on average.", "With the same couplings, quantum spins S would have mean-field and Curie–Weiss temperatures (S + 1)/S times as large as these classical ones.", "With a U the couplings and magnons may still be too strong. Classical spins order too low, which can hide that in the temperature.", "The values leave out spin–orbit coupling.", "The remaining notes are on the crystal's structure and ground state.", "In our tests on oxides of divalent Mn or Ni, the gap in r²SCAN with a U was mostly too narrow, by up to 1.8 eV.", "r²SCAN+U can choose the wrong magnetic order, or give one to a crystal that really has none."], "caution": "Some of these results are doubtful; see the notes after them.", "structure": {"cell": {"a": 5.012, "c": 4.697}, "sites": [["Mn", "1a", 0, 0, 0], ["Ge", "1d", "1/3", "2/3", 0.5], ["Te", "1f", "2/3", "1/3", 0.5], ["O", "6l", 0.0045, 0.3655, 0.7235]], "relaxed_in": "r²SCAN+U (U = 1.7 eV on Mn)", "starting_structure": "a calculated one from the Open Quantum Materials Database"}, "values": {"neel_temperature_K": null, "mean_field_temperature_K": null, "curie_weiss_temperature_K": -21, "model_keeps_the_order": false, "magnon_bandwidth_meV": null, "mean_spins_with_what_they_induce_μB": {"Mn": 5.0}, "chief_couplings": [{"pair": "Mn–Mn", "distance_Å": 4.7, "neighbours": 2, "spins": "half opposed", "J_meV": -0.27}, {"pair": "Mn–Mn", "distance_Å": 5.01, "neighbours": 6, "spins": "67% opposed", "J_meV": -0.2}, {"pair": "Mn–Mn", "distance_Å": 6.87, "neighbours": 6, "spins": "83% opposed", "J_meV": -0.58}, {"pair": "Mn–Mn", "distance_Å": 6.87, "neighbours": 6, "spins": "17% opposed", "J_meV": 0.01}, {"pair": "Mn–Mn", "distance_Å": 8.68, "neighbours": 6, "spins": "33% opposed", "J_meV": -0.03}]}, "ground_state": {"method": "r²SCAN+U", "program": "dft", "energy_above_hull_meV_per_atom": 0, "magnetic_order": "antiferromagnetic"}, "notes_on_the_results": {"notes": ["They are fitted to E = −Σ J e·e over pairs of unit vectors, so a positive J favours parallel spins. There are 6 couplings, out to 9.4 Å, which take in those of longer bonds. Of the couplings, 1 is too small to tell from none, and taken as none. The fit misses the energies by 0.01 meV per spin, where those energies span 4.0 meV per spin.", "All of one atom's couplings add up to: Mn +2.68 meV. In such a sum each counts as positive where it favours this order. In the model, parallel spins lie 4.0 meV per spin above this order, with the structure held.", "Cooled in UppASD, the model ends in a spiral or canted state, 0.49 meV per spin below this order. That gain is 26.8% of the cooled state's energy. In that state the Mn–Mn pairs at 5.01 Å that are parallel in this order have a mean cosine of −0.51, and the Mn–Mn pairs at 6.87 Å that are opposed in this order have a mean cosine of −0.71.", "In a classical Monte Carlo (UppASD) the cooled state orders at 10 K, against 14 K in mean field. Since that state isn't the collinear order that was calculated, neither of its temperatures is given as a value."]}, "run_times": {"this_property": ["r²SCAN+U single point, 12 runs (36 atoms, spin-polarised): from 14 s to 33 s (both of those: 24 k-points) on 16 vCPUs (AMD EPYC), summing to 4.6 min.", "r²SCAN+U single point, 6 runs (18 atoms, spin-polarised): from 21 s to 40 s (both of those: 48 k-points) on 4 vCPUs (AMD EPYC), summing to 3.1 min.", "UppASD, classical Heisenberg Monte Carlo temperature scan with the model's ground state (4 spins and 52 couplings per cell, supercells of some thousands of spins): 71 s on 16 vCPUs (Intel Xeon).", "Together these used 1.7 vCPU-hours."]}}